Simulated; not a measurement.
{"material": "amorphous Si₇₄Ba₂₆ oxynitride with 53% N", "family": "silicate glasses and oxynitrides", "design": {"base": "Si", "second": "Ba", "second_percent": 26, "third": null, "third_percent": 0, "fourth": null, "fourth_percent": 0, "nitrogen": 53}, "nominal_atomic_percent": {"Ba": 10.95, "N": 30.69, "O": 27.21, "Si": 31.15}, "method": "One cell of this glass, which learned potentials quenched from the melt and DFT then relaxed. One cell's values scatter about the glass's. Springs kept the hot anions from pairing. So fast a quench leaves more disorder than a real glass has, and the composition may really crystallise or unmix. VASP then calculated the cells in r²SCAN+rVV10 at one k-point, without spin. A cell counts as relaxed if no force is over 0.15 eV/Å. A learned potential proposes how the ions follow a strain or a field, and directions in which it slides are pinned. That can leave one cell's modulus a fifth too high. The moduli are Voigt's averages, an upper bound. Neighbours are counted within 1.32 times the cation's usual distance to its three nearest anions, and their means are over the cations. The mean bond length averages each kind of bond's median. The formation energy is from the elements' crystals and molecules, whose runs had their own cutoff and k-meshes, with no correction. The electrons' responses are plain r²SCAN's. The spectrum is of independent electrons on a finer mesh, with the empty bands raised by HSE06's shift. Tauc's line is fitted where α is 30,000 to 200,000 per cm, and no gap is given where it ends well below the cells' lowest transitions. The index is at 633 nm, from ε∞ in a finite field, with that spectrum's dispersion.", "check_against_measurements": {"summary": "Against measurements on dense films and bulk glasses of oxides and oxynitrides, this method's mean error, and its root-mean-square error in a change, were: density 1% low and 5% (45 cases); Young's modulus 18% low and 21% (29 cases); index 1% high and 3% (34 cases); dielectric constant κ 3% low and 37% (76 cases); Tauc gap 13% low and 23% (31 cases, and 1 with no value). Over amorphous materials of all sorts, they were 1% high and 2% for 50 bond lengths, and 1% high and 13% for 53 coordination numbers. No formation energy or thermal conductivity was compared.", "properties": {"density": {"bar": "met", "least_change_taken_as_resolved": "12%"}, "Young's modulus": {"bar": "missed, with an error in a change of 21% (23% among films), against a bar of 11% and 64% for predicting no change", "least_change_taken_as_resolved": "26%"}, "refractive index": {"bar": "missed, with an error in a change of 4.1% among films, against a bar of 3.5% and 19% for predicting no change", "least_change_taken_as_resolved": "7%"}, "dielectric constant κ": {"bar": "missed, with an error in a change of 37% (45% among films), against a bar of 15% and 90% for predicting no change", "least_change_taken_as_resolved": "45%"}, "Tauc gap": {"bar": "missed, with an error in a change of 23%, against a bar of 9% and 39% for predicting no change", "least_change_taken_as_resolved": "26%"}, "mean bond length": {"bar": "missed, with an error in a change of 2.7% among films, against a bar of 2% and 22% for predicting no change", "least_change_taken_as_resolved": "4%"}, "mean coordination number": {"bar": "missed, with an error in a change of 13% (15% among films), against a bar of 10% and 69% for predicting no change", "least_change_taken_as_resolved": "17%"}}}, "atoms_in_the_cell": {"Ba": 10, "N": 30, "O": 27, "Si": 31}, "density_g_per_cm3": 3.636, "youngs_modulus_gpa": 100.499, "mean_coordination": 4.854, "mean_bond_length_angstrom": 2.146, "formation_energy_ev_per_atom": -2.049, "bulk_modulus_gpa": 77.829, "shear_modulus_gpa": 39.111, "failures": [], "structure_from_the_learned_potential": {"cubic_cell_side_angstrom": 11.241, "positions_angstrom": {"Ba": [[9.483, 4.597, 5.761], [4.056, 8.374, 4.784], [4.61, 10.851, 8.517], [10.247, 0.757, 6.69], [6.25, 7.415, 9.321], [2.233, 4.097, 5.555], [11.201, 7.57, 4.859], [7.72, 6.783, 2.257], [2.141, 9.823, 1.478], [3.415, 4.828, 9.842]], "N": [[11.028, 0.553, 9.375], [7.732, 2.985, 3.571], [0.332, 4.441, 0.886], [9.847, 2.081, 2.802], [3.041, 4.67, 1.953], [9.943, 2.944, 10.531], [2.534, 0.207, 10.332], [10.469, 9.268, 7.239], [5.117, 1.871, 3.52], [3.135, 11.186, 4.195], [0.783, 6.007, 3.012], [5.152, 6.072, 0.641], [8.958, 8.488, 9.921], [6.356, 1.277, 0.884], [1.922, 8.248, 6.544], [7.76, 0.028, 2.86], [6.323, 6.55, 6.273], [4.001, 1.723, 6.2], [5.936, 3.682, 5.488], [1.889, 2.817, 11.229], [8.721, 0.237, 10.947], [4.6, 8.82, 0.067], [7.11, 3.219, 10.067], [0.816, 4.415, 9.226], [10.154, 6.897, 0.877], [8.234, 0.668, 5.22], [3.006, 7.477, 2.009], [1.623, 9.588, 8.687], [7.255, 9.727, 0.676], [10.507, 6.859, 8.978]], "O": [[5.621, 8.197, 2.306], [4.884, 4.276, 7.533], [8.611, 6.875, 4.812], [8.721, 1.812, 8.535], [8.326, 7.765, 7.366], [1.201, 10.807, 6.177], [1.355, 2.741, 2.83], [5.648, 10.963, 5.036], [3.103, 6.053, 4.336], [4.509, 1.986, 10.153], [9.687, 4.925, 2.846], [0.355, 5.589, 6.816], [4.128, 8.222, 8.239], [11.21, 2.834, 5.066], [6.184, 1.982, 7.764], [7.314, 9.089, 5.126], [6.948, 10.066, 9.172], [5.064, 10.644, 2.157], [7.513, 4.217, 7.563], [0.409, 0.522, 3.919], [5.667, 4.602, 2.96], [5.092, 3.509, 0.692], [1.989, 6.699, 8.758], [1.281, 9.369, 3.862], [8.178, 3.899, 1.12], [8.61, 5.556, 10.358], [3.607, 1.313, 1.309]], "Si": [[0.107, 2.081, 3.64], [10.92, 5.71, 1.813], [8.023, 9.909, 10.349], [8.945, 3.516, 2.498], [9.656, 1.325, 9.947], [1.591, 10.783, 4.544], [1.2, 10.988, 9.519], [7.222, 10.691, 4.616], [1.73, 3.661, 1.525], [0.89, 9.461, 7.107], [7.413, 2.792, 8.44], [2.547, 8.111, 8.097], [4.423, 7.499, 1.154], [5.048, 1.026, 2.027], [8.451, 1.372, 3.695], [8.546, 3.969, 10.784], [9.686, 6.943, 10.517], [9.659, 8.23, 8.265], [3.064, 1.591, 11.031], [4.723, 4.776, 1.614], [6.188, 4.96, 6.62], [4.377, 0.836, 4.79], [6.075, 3.273, 3.849], [5.884, 2.467, 11.013], [7.652, 0.116, 1.123], [7.632, 7.59, 5.873], [0.537, 5.845, 8.41], [0.356, 3.631, 10.601], [5.663, 9.45, 1.195], [2.442, 6.136, 2.85], [5.153, 2.75, 6.717]]}}, "structure_relaxed_by_dft": {"cubic_cell_side_angstrom": 11.224, "positions_angstrom": {"Ba": [[9.461, 4.584, 5.763], [4.111, 8.385, 4.807], [4.625, 10.816, 8.544], [10.275, 0.791, 6.698], [6.269, 7.378, 9.286], [2.244, 4.163, 5.45], [11.152, 7.559, 4.832], [7.677, 6.758, 2.252], [2.175, 9.904, 1.513], [3.417, 4.839, 9.851]], "N": [[11.012, 0.524, 9.373], [7.705, 2.984, 3.574], [0.336, 4.434, 0.881], [9.831, 2.079, 2.809], [3.044, 4.668, 1.94], [9.93, 2.935, 10.507], [2.535, 0.205, 10.302], [10.452, 9.27, 7.227], [5.093, 1.877, 3.518], [3.138, 11.144, 4.16], [0.791, 5.958, 3.032], [5.145, 6.074, 0.612], [8.959, 8.468, 9.918], [6.351, 1.272, 0.894], [1.927, 8.23, 6.512], [7.753, 0.029, 2.891], [6.283, 6.548, 6.306], [3.944, 1.723, 6.198], [5.888, 3.684, 5.485], [1.888, 2.812, 11.203], [8.719, 0.227, 10.958], [4.608, 8.83, 0.029], [7.101, 3.208, 10.054], [0.82, 4.389, 9.19], [10.123, 6.875, 0.899], [8.236, 0.684, 5.249], [2.91, 7.468, 1.852], [1.633, 9.538, 8.678], [7.251, 9.702, 0.699], [10.527, 6.855, 8.976]], "O": [[5.547, 8.167, 2.297], [4.853, 4.264, 7.551], [8.551, 6.842, 4.789], [8.694, 1.781, 8.531], [8.34, 7.717, 7.358], [1.232, 10.793, 6.191], [1.363, 2.723, 2.812], [5.635, 10.963, 5.061], [3.163, 6.128, 4.249], [4.502, 1.992, 10.128], [9.664, 4.924, 2.858], [0.36, 5.59, 6.778], [4.152, 8.202, 8.187], [11.201, 2.86, 5.058], [6.153, 1.962, 7.754], [7.286, 9.081, 5.169], [6.965, 10.042, 9.166], [5.061, 10.625, 2.155], [7.491, 4.195, 7.549], [0.411, 0.536, 3.953], [5.671, 4.62, 2.95], [5.082, 3.503, 0.698], [2.01, 6.67, 8.722], [1.241, 9.361, 3.853], [8.166, 3.898, 1.12], [8.608, 5.547, 10.333], [3.6, 1.298, 1.291]], "Si": [[0.107, 2.089, 3.638], [10.901, 5.689, 1.825], [8.028, 9.883, 10.357], [8.922, 3.514, 2.508], [9.643, 1.31, 9.946], [1.59, 10.763, 4.554], [1.204, 10.94, 9.5], [7.216, 10.689, 4.652], [1.736, 3.661, 1.519], [0.891, 9.43, 7.096], [7.389, 2.77, 8.428], [2.564, 8.084, 8.062], [4.379, 7.499, 1.092], [5.036, 1.027, 2.03], [8.437, 1.38, 3.719], [8.538, 3.96, 10.766], [9.692, 6.931, 10.509], [9.663, 8.214, 8.261], [3.062, 1.594, 10.997], [4.722, 4.786, 1.603], [6.157, 4.945, 6.625], [4.354, 0.837, 4.794], [6.048, 3.281, 3.846], [5.878, 2.463, 11.003], [7.644, 0.106, 1.154], [7.604, 7.565, 5.881], [0.549, 5.827, 8.379], [0.36, 3.621, 10.577], [5.652, 9.428, 1.192], [2.435, 6.16, 2.789], [5.109, 2.74, 6.716]]}}, "run_times": ["melt and quench on the learned potential PET-MAD-S 1.6 (with VASP's single points, to correct its pressure), 6 runs (97 to 100 atoms): 3,806 to 8,016 s each on 4 vCPUs (AMD EPYC, Intel Xeon).", "r²SCAN+rVV10 relaxation in VASP, 6 runs (97 to 100 atoms): 357 to 1,134 s each on 16 vCPUs (AMD EPYC, Intel Xeon).", "r²SCAN response to a field in VASP, 4 runs (97 to 100 atoms): 763 to 1,616 s each on 16 vCPUs (AMD EPYC, Intel Xeon).", "r²SCAN+rVV10 force constants in VASP, 4 runs (97 to 100 atoms): 545 to 637 s each on 16 vCPUs (AMD EPYC, Intel Xeon).", "r²SCAN+rVV10 elastic constants in VASP, 6 runs (97 to 100 atoms): 569 to 1,202 s each on 16 vCPUs (AMD EPYC, Intel Xeon).", "HSE06 levels in VASP, 4 runs (97 to 100 atoms): 194 to 266 s each on 16 vCPUs (AMD EPYC, Intel Xeon).", "r²SCAN optical spectrum in VASP, 4 runs (97 to 100 atoms): 453 to 844 s each on 16 vCPUs (AMD EPYC, Intel Xeon)."]}